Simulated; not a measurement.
{"formula": "YAg2GaS4", "space_group": "P1", "property": "Bader charges", "method": {"name": "r²SCAN, with Bader's analysis of the density", "program": "our DFT code", "known_error": "In our tests on over 100 crystals, our DFT code's and VASP's mean charges of an element differed by 0.01 e in the median, and by about 0.3 e at most, in perchlorates, where our DFT code's match a calculation with all the electrons."}, "notes": ["Sites are numbered by element in the order of the structure's list, and are given only where an element's atoms differ by 0.05 e or more.", "A Bader charge is not an oxidation state: in a salt it's usually smaller, and in an alloy it also counts how the atoms share the space.", "Our own script averages the atoms' charges, and gives any maximum of the density on a bond between two like atoms of a non-metal or metalloid to those atoms.", "The remaining notes are on the crystal's structure and ground state.", "r²SCAN puts Cu's and Ag's filled d levels too high, so such a compound's gap is typically 0.6 to 1.1 eV too narrow, and can close."], "values": {"mean_charges_e": {"Ag": 0.41, "Y": 2.02, "Ga": 1.3, "S": -1.04}, "charges_of_unlike_sites_e": {"Ag1": 0.42, "Ag2": 0.43, "Ag3": 0.35, "Ag4": 0.45, "S1": -0.93, "S2": -1.09, "S3": -0.99, "S4": -1.12, "S5": -0.97, "S6": -1.1, "S7": -0.96, "S8": -1.13}, "mean_basin_volumes_Å3": {"Ag": 21.9, "Y": 14.7, "Ga": 12.5, "S": 27.2}}, "structure": {"cell": {"a": 7.535, "b": 7.786, "c": 7.801, "alpha": 103.25, "beta": 109.99, "gamma": 112.96}, "sites": [["Ag", "1a", 0, 0, 0], ["Ag", "1a", 0.2212, 0.9388, 0.4368], ["Ag", "1a", 0.4782, 0.1818, 0.1636], ["Ag", "1a", 0.7244, 0.4127, 0.9578], ["Y", "1a", 0.3793, 0.5927, 0.9736], ["Y", "1a", 0.8565, 0.0787, 0.4417], ["Ga", "1a", 0.4332, 0.5495, 0.5205], ["Ga", "1a", 0.9695, 0.5799, 0.5732], ["S", "1a", 0.2873, 0.372, 0.1832], ["S", "1a", 0.3479, 0.3088, 0.6533], ["S", "1a", 0.3521, 0.7784, 0.6914], ["S", "1a", 0.4241, 0.8868, 0.2559], ["S", "1a", 0.812, 0.7776, 0.6268], ["S", "1a", 0.8255, 0.7899, 0.1558], ["S", "1a", 0.8793, 0.3556, 0.2738], ["S", "1a", 0.929, 0.3911, 0.7578]], "relaxed_in": "r²SCAN", "starting_structure": "a calculated one from the Alexandria database"}, "ground_state": {"method": "r²SCAN", "program": "our DFT code", "energy_above_hull_meV_per_atom": 92, "magnetic_order": "none"}, "run_times": {"this_property": ["Our DFT code, r²SCAN single point with Bader charges (16 atoms, 5×5×5 k-mesh): 25 s on 16 vCPUs (AMD EPYC)."]}}